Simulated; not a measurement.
{"formula": "SrYZn2", "space_group": "P4/mmm", "property": "Bader charges", "method": {"name": "r²SCAN, with Bader's analysis of the density", "program": "our DFT code", "known_error": "In our tests on over 100 crystals, our DFT code's and VASP's mean charges of an element differed by 0.01 e in the median, and by about 0.3 e at most, in perchlorates, where our DFT code's match a calculation with all the electrons."}, "notes": ["A Bader charge is not an oxidation state: in a salt it's usually smaller, and in an alloy it also counts how the atoms share the space.", "Our own script averages the atoms' charges, and gives any maximum of the density on a bond between two like atoms of a non-metal or metalloid to those atoms.", "Electrons between the atoms, as in an electride, count as an atom's unless the density has a maximum there."], "structure": {"cell": {"a": 3.723, "c": 7.395}, "sites": [["Sr", "1a", 0, 0, 0], ["Y", "1b", 0, 0, 0.5], ["Zn", "2h", 0.5, 0.5, 0.2939]], "relaxed_in": "r²SCAN", "starting_structure": "a calculated one from the Alexandria database"}, "values": {"mean_charges_e": {"Sr": 1.25, "Y": 1.48, "Zn": -1.36}, "mean_basin_volumes_Å3": {"Sr": 21.6, "Y": 18.0, "Zn": 31.4}}, "ground_state": {"method": "r²SCAN", "program": "our DFT code", "energy_above_hull_meV_per_atom": 64, "magnetic_order": "none"}, "run_times": {"this_property": ["Our DFT code, r²SCAN single point with Bader charges (4 atoms, 1,944 k-points): 17 s on 4 vCPUs (AMD EPYC)."]}}